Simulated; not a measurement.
{"formula": "Ba3In4Ge2", "space_group": "C2/m", "property": "optical response and colour of a metal", "method": {"name": "r²SCAN", "program": "dft", "known_error": "In our tests on 21 metals, its reflectance near 633 nm missed the measured one by 4 percentage points in the median, but by 19 to 28 in copper, TiN and AuAl₂, and in an earlier test by 38 in VN."}, "notes": ["The spectrum is that of independent particles, without local fields or spin–orbit coupling. The free electrons' damping isn't calculated, but taken as 0.1 eV. The transitions between bands are smeared by 0.1 eV, and their lifetimes, which would smooth peaks and dips, are left out.", "A reflectance is a flat surface's at normal incidence, and the colour is that of its mirror reflection in daylight. They and ε are means over polarisations. The film is free-standing and has that mean ε, and the sunlight is AM1.5G. The sphere is far smaller than the wavelength, and a value for a range is a mean over photon energy.", "The lowest plasmon is taken as the first energy at which ε₁ rises through zero with an ε₂ under 2, or under 5 if that zero is sharp. The strongest peak of energy loss can lie far higher. Over 8 eV ε₁ often grazes zero, so the plasmon can be many eV wide, and another zero could have counted. Its energy hasn't been tested against measurement."], "values": {"unscreened_plasma_energy_of_free_electrons_eV": 2.24, "least_unscreened_plasma_energy_over_polarisations_eV": 1.99, "polarisation_of_plasmon_and_onset": "in the direction in which the crystal conducts best", "lowest_plasmon_eV": 10.4, "interband_onset_eV": null, "reflectance_percent": {"450 nm": 44, "550 nm": 43, "633 nm": 46, "650 nm": 46}, "permittivity_at_633_nm": {"ε1": 3.8, "ε2": 17}, "interband_ε2": {"0.5 eV": 19, "0.75 eV": 14, "1 eV": 14, "1.25 eV": 15, "1.5 eV": 16, "2 eV": 17, "3 eV": 13, "5 eV": 6.2}, "colour_CIELAB": {"L*": 72, "a*": 2, "b*": -1, "C*": 2}, "sunlight_absorbed_by_an_opaque_piece_percent": 55, "daylight_through_a_10_nm_film_percent": 29, "width_of_hyperbolic_range_eV": 0.0, "absorption_of_a_small_sphere_in_water_um2_per_um3": {"400 to 700 nm": 14, "700 to 1350 nm": 5.7}, "mean_interband_ε2_from_800_to_2500_nm": 15}, "structure": {"cell": {"a": 13.086, "b": 4.705, "c": 9.703, "beta": 96.71}, "sites": [["Ba", "2a", 0, 0, 0], ["Ba", "4i", 0.3268, 0, 0.342], ["In", "4i", 0.0346, 0, 0.3644], ["In", "4i", 0.2677, 0, 0.9295], ["Ge", "4i", 0.3768, 0, 0.7097]], "relaxed_in": "r²SCAN", "starting_structure": "a calculated one from the Alexandria database"}, "ground_state": {"method": "r²SCAN", "program": "dft", "energy_above_hull_meV_per_atom": 35, "magnetic_order": "none"}, "notes_on_the_results": {"notes": ["The free electrons' plasma energy is 2.24 eV (2.4 along b, 2.2 at 46° from a and 2.0 at 39° from c). The plasmon is given for light polarised in the direction in which the crystal conducts best. That polarisation's ε₁ first rises through zero at 0.60 eV, but with an ε₂ of 22 that is too damped to count as a plasmon. The lowest zero that is sharp, or has little loss, is the plasmon at 10.40 eV.", "Up to 8 eV, the mean ε₂ of the transitions between bands has a local peak of 19 at 1.8 eV. For light polarised in the direction in which the crystal conducts best, the ε₂ of the transitions between bands is already over 1 at 0.3 eV, the lowest energy that is looked at, so no onset is given. A clear window, in which it stays under 1 just above the plasmon, is looked for only where the plasmon lies under 5 eV.", "At 633 nm, by axis, ε is 1.6 + 17i at 32° from a, 4.3 + 26i along b and 5.5 + 9.2i at 39° from c. Depending on the polarisation, the reflectance runs from 32 to 55%, a contrast of 23 points.", "The absorption of a small sphere of it in water has no strong, clear peak between 0.5 and 5 eV, but rises to 89 μm² per μm³ by 5 eV. The sphere's plasmon needs ε₁ near −3.5 and a small ε₂.", "From 2.47 eV to 4.92 eV, ε₁ is negative for one polarisation and positive for another, and that is the widest of several such stretches. But to count as hyperbolic it has to be larger in size than ε₂ in both, and no such range is 0.05 eV wide. Within that stretch it comes nearest at 3.50 eV, where ε is −6.3 + 11i at 33° from c and 4.5 + 8.0i at 39° from a."]}, "run_times": {"this_property": ["r²SCAN single point with independent-particle optics (9 atoms, 225 k-points, 151 bands, k·p interpolation between the k-points): 50 s on 16 vCPUs (AMD EPYC)."]}}